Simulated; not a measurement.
{"property": "core-level binding energies and their shifts (XPS)", "surface": "bare Ru(0001)", "species": "H2S (hydrogen sulfide), adsorbed whole. Its S is bonded to 2 Ru of the surface.", "structure_from": "r²SCAN+rVV10 in our DFT code relaxed it, after a search with a learned potential. It's the lowest structure found in which the adsorbate stays whole, but the search also met a lower product of a reaction. In that functional it lies at -1.33 eV from the clean slab and the free adsorbate.", "series": ["Core levels after adsorption of the hydrides of Si, P, S and Cl on bare Ru(0001), changing the element", "Core levels after adsorption of the hydrides of group 16 on bare Ru(0001), changing the element", "Core levels after adsorption of H2S and the thiols, RSH, on bare Ru(0001), changing the group R", "Core levels after adsorption of H2S on the close-packed faces of bare metals, changing the metal", "Core levels after adsorption of H2S on the metals, nitrides and oxides that meet in selective deposition, changing the surface", "Core levels after adsorption of H2S on Ru(0001), changing how the surface is ended"], "slab": "The slab was cut from the bulk crystal, with 4 atomic layers. The lowest 2 are held at the bulk's places. Here its cell has 64 Ru, S and 2 H in all, on 1.01 nm², which makes 0.99 of the added species per nm².", "definition": "A binding energy is the energy that takes one electron out of that atom's core shell, with the other electrons relaxed and the nuclei held, as in the main line of an X-ray photoelectron spectrum (XPS). It counts from the Fermi level. For a shift from a gas, the clean face's work function is added. A shift is this line less the other, so that a positive one is a higher binding energy. Its initial-state part is the change in the depth of the shell's Kohn–Sham level without a hole, and its final-state part is the rest, which is negative where the hole is better screened. Satellites, multiplets and vibrations are left out.", "method": "Plane-wave PAW DFT in VASP 6.6.1, in r²SCAN, RPBE and PBEsol, all on that one structure, with a cutoff of 450 eV, real-space projectors, Gaussian smearing of 0.15 eV, a shifted 3×3 mesh, and the Coulomb kernel cut off across the vacuum. The PAW files are Ru, S_GW and H. Each energy is the difference of two self-consistent total energies, with and without the hole (ΔSCF). The hole is spherical and has no spin, and the rest of the core is frozen. The runs have no spin. The electron goes to the Fermi level. Our own classical correction, for a charge and its mirror image with the calculated dipole, takes out the repulsion of the hole's periodic images. Charges are Bader's, from critic2, and count the hole's own. They're only a rough guide to a shift, since a hole makes its atom's basin swell, and the border between two atoms of one element moves easily. So a species' gain of Bader electrons overstates what the hole draws from the slab, most of all where its atom is bonded to the surface. A bond here is a distance within about 0.4 Å of the sum of two covalent radii.", "scale": "The calculation gives only differences, so each functional is made to match one measured line of each element, which no shift depends on: S 2p3/2 at 170.2 eV in H2S gas (as given by Jolly, 1980); Ru 3d5/2 at 280 eV from the Fermi level in ruthenium (as given by the X-Ray Data Booklet).", "known_errors": "Our lab check was on faces of metals, clean and with atoms or small molecules. r²SCAN missed 19 measured shifts of the substrate's own top atoms by 0.07 eV on average, or 20% of their mean size (RPBE by 0.06 eV and PBEsol by 0.06 eV), and by 0.1 at most, and had the right sign in 15 of the 15 of 0.2 eV or more. It missed 34 binding energies by 0.20 eV on average, or 0.05% (RPBE by 0.26 eV and PBEsol by 0.27 eV), and by 0.7 at most. In a change of those from one species or surface to another it missed by 0.29 eV, or 23% of the changes' mean size. That met our own marks. On the molecules by which we chose the PAW files, r²SCAN's shifts differed on average from those of all-electron PySCF, whose whole core relaxes, by 0.29 eV for S (6%; 6 molecules; 0.05 eV in the final-state part alone) and 0.34 eV for Ru (5%; 3 molecules; 0.07 eV in the final-state part alone). In tests on Al, Cu or Ru, a line moved by 0.02 eV on average and 0.07 at most with the holes twice as far apart, at the same coverage (6 holes, in PBEsol); by 0.01 eV on average and 0.02 at most with a finer k-mesh (6 holes, in PBEsol); by 0.04 eV on average and 0.14 at most with a cutoff of 600 eV and exact projectors (6 holes, in r²SCAN). At the top of a tall species the holes' distance moved one by 0.11 eV. No thicker slab of a metal was tested. No shift of a surface species from a free molecule was checked against measurements, and such a one also has the error of the face's vacuum level. The lines are for this coverage, and include the field of the species in the other cells. In three PBEsol tests outside metals, a quarter of the coverage moved a line by 0.14 to 0.37 eV, or 14 to 27% of the species' change to the vacuum level. A line also depends on its structure: bonds 0.02 Å shorter moved one molecule's Hf 4f by 0.22 eV.", "substrate": {"about": "Its own lines are of a hole in a supercell of 96 atoms of the bulk crystal, at the slab's calculated lattice. The scales' crystals have lattices of their own, so even a pure metal's line can differ a little from the one that sets its scale.", "binding_energy_eV": {"Ru 3d5/2": {"r²SCAN": 279.99, "RPBE": 280.0, "PBEsol": 279.99}}, "clean_face's_work_function_eV": {"r²SCAN": 5.05, "RPBE": 4.87, "PBEsol": 5.17}, "work_function_with_the_species_in_r²SCAN_eV": 4.32}, "lines": [{"line": "S 2p3/2", "atom": "S1", "which_is": "S in H2S, bonded to 2 H, and to 2 Ru of the surface", "atoms_like_it_with_itself": 1, "bond_lengths_ang": {"H": [1.36, 1.36], "surface Ru": [2.32, 2.32]}, "height_over_the_clean_face's_outermost_heavy_atom_ang": 1.9, "binding_energy_eV": {"r²SCAN": 164.23, "RPBE": 164.17, "PBEsol": 164.15}, "shifts": [{"from": "free H2S's S bonded to 2 H", "eV": {"r²SCAN": -0.92, "RPBE": -1.17, "PBEsol": -0.87}, "initial-state_part_in_r²SCAN_eV": 2.99, "final-state_part_in_r²SCAN_eV": -3.91}], "in_r²SCAN": {"bader_charge_without_and_with_the_hole_e": [-0.01, -0.26], "species'_gain_of_bader_electrons_with_the_hole": 0.82, "correction_for_the_hole's_images_already_included_eV": 0.0}}, {"line": "Ru 3d5/2", "atom": "Ru2", "which_is": "surface Ru bonded to 9 Ru, and to S of the species", "atoms_like_it_with_itself": 2, "bond_lengths_ang": {"Ru": "2.62 to 2.77", "species S": [2.32]}, "height_over_the_clean_face's_outermost_heavy_atom_ang": 0.1, "binding_energy_eV": {"r²SCAN": 279.74, "RPBE": 279.75, "PBEsol": 279.76}, "shifts": [{"from": "the substrate's own line", "eV": {"r²SCAN": -0.26, "RPBE": -0.25, "PBEsol": -0.24}, "initial-state_part_in_r²SCAN_eV": -0.25, "final-state_part_in_r²SCAN_eV": -0.01}], "in_r²SCAN": {"bader_charge_without_and_with_the_hole_e": [0.01, -0.27], "correction_for_the_hole's_images_already_included_eV": 0.0}}], "agreement_of_the_functionals": {"shifts_whose_sign_they_agree_on": 2, "shifts_whose_sign_they_disagree_on": 0, "their_mean_span": "0.16 eV, or 26% of the shifts' mean size"}, "clean_face's_top_atoms'_binding_energies_in_r²SCAN_eV": ["Ru bonded to 9 Ru, 0.0 Å deep: 279.65", "Ru bonded to 12 Ru, 2.0 Å deep: 280.16"], "structure": {"about": "In Å, with z along the outward normal. The atoms with lines are numbered, and the rest of the species and the slab's nearest atoms follow.", "cell_ang": [[10.788, 0.0, 0.0], [-5.394, 9.343, 0.0], [0.0, 0.0, 20.0]], "atoms": ["S1 0.00 0.00 0.00", "Ru2 -1.36 0.03 -1.87", "H 0.00 1.00 0.93", "H 0.00 -0.99 0.94", "Ru 1.36 0.03 -1.87", "Ru -2.70 0.79 -3.99", "Ru 0.00 0.79 -3.99", "Ru -1.35 -1.54 -3.99", "Ru -2.71 2.36 -1.94", "Ru -4.06 0.01 -1.94", "Ru -2.70 -2.33 -1.94", "Ru 0.00 2.42 -1.94", "Ru 0.00 -2.38 -1.95"]}, "run_times": ["the ground state of a slab in VASP, in PBEsol and then RPBE and then r²SCAN (67 atoms): 1,209 s on 16 vCPUs (AMD EPYC).", "a core hole of a slab in VASP, in PBEsol and then RPBE and then r²SCAN, 2 runs (67 atoms): 1,835 to 2,177 s each on 16 vCPUs (AMD EPYC)."]}